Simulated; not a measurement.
{"formula": "Cs2PtBr2F4", "space_group": "I4/mmm", "property": "electric field gradients and quadrupole couplings", "method": {"name": "r²SCAN+rVV10", "program": "dft", "known_error": "In our tests on 74 crystals, 83 quadrupole couplings of various elements lay typically 10% from the measured ones, and within 25% four times in five, though small ones can be far off."}, "notes": ["The gradients are for atoms at rest. Vzz is the tensor's principal value of largest size. A coupling is the size of eQVzz/h, for the isotope's tabulated quadrupole moment Q (Stone, IAEA, INDC(NDS)-0833, 2021).", "Spin–orbit coupling is left out, which can move the gradients at and beside Pt. In our tests it moved some heavy elements' by next to nothing, and Bi's in Bi₂Se₃ by over half.", "The remaining notes are on the crystal's structure and ground state.", "In our tests on compounds of Rh, Ir, Pd, Pt or Au with oxygen or a halogen, the gap in r²SCAN+rVV10 was typically 30 to 50% narrower than HSE06's, which may itself be too wide.", "With spin–orbit coupling a gap in r²SCAN+rVV10 is usually too narrow, so it needn't be nearer the real one than the gap without."], "values": {"sites": {"Cs": {"Vzz_1e21_V_per_m2": 7.96, "asymmetry": 0.0, "isotope": "133Cs", "quadrupole_coupling_size_MHz": 0.66, "highest_NQR_line_MHz": 0.141}, "Pt": {"Vzz_1e21_V_per_m2": null}, "Br": {"Vzz_1e21_V_per_m2": 55.5, "asymmetry": 0.0, "Vzz_axis": "along c (towards a neighbouring Pt)", "isotope": "79Br", "quadrupole_coupling_size_MHz": 414, "highest_NQR_line_MHz": 207}, "F": {"Vzz_1e21_V_per_m2": 21.0, "asymmetry": 0.08}}}, "structure": {"cell": {"a": 7.118, "c": 8.246}, "sites": [["Cs", "4d", 0, 0.5, 0.25], ["Pt", "2a", 0, 0, 0], ["Br", "4e", 0, 0, 0.2982], ["F", "8h", 0.1948, 0.1948, 0]], "relaxed_in": "r²SCAN+rVV10", "starting_structure": "a calculated one from the Alexandria database"}, "ground_state": {"method": "r²SCAN+rVV10", "program": "dft", "energy_above_hull_meV_per_atom": 37, "magnetic_order": "none"}, "notes_on_the_results": {"notes": ["In 10²¹ V/m², Vzz comes out as −1.02 (asymmetry 0.00) at Pt. That isn't given as a value, since it's what is left of large parts that cancel, on which our codes have disagreed.", "By Löwdin's projections, Br's p orbital along the axis of Vzz holds 1.45 electrons, and the two across it 1.87 each on average. These counts move charge from anions to cations, so they compare only between sites with like neighbours, and to about 0.03 electron. In our tests such counts followed large changes of a gradient, but not always those of about 10%."]}, "run_times": {"this_property": ["r²SCAN+rVV10 single point with electric field gradients (9 atoms, 192 k-points): 20 s on 4 vCPUs (Intel Xeon).", "r²SCAN+rVV10 single point (9 atoms, 192 k-points): 26 s on 4 vCPUs (Intel Xeon).", "Together these used 3.1 vCPU-minutes."]}}